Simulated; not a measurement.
{"material": "amorphous Ge₅₀S₂₇Te₂₃", "nominal_atomic_percent": {"Ge": 50.0, "S": 27.0, "Te": 23.0}, "how_its_cells_were_made": "A learned potential (a NEP) cooled 6 melts of about 100 atoms (starting temperature 1200 K) at 0.7 K/ps, under 0.3 GPa, and another, PET-MAD, annealed them. VASP, in r²SCAN+rVV10 without spin, then relaxed each glass's atoms and volume at 0 K. The melts were cooled under a load, which was chosen to bring six trial glasses near their measured densities. So fast a quench leaves more disorder than a real glass has, and the composition may really crystallise or unmix.", "cell": "Number 1 of 6. One cell's values scatter about the glass's.", "atoms_in_the_cell": {"Ge": 50, "S": 27, "Te": 23}, "structure": {"method": "A learned potential's quench, last relaxed in r²SCAN+rVV10 by our DFT code.", "cubic_cell_side_angstrom": 13.801, "positions_angstrom": {"Ge": [[13.24, 13.51, 1.94], [3.16, 9.88, 3.23], [13.22, 9.4, 2.79], [1.77, 3.35, 7.35], [9.52, 5.92, 4.99], [4.37, 2.3, 13.07], [6.55, 9.17, 9.99], [8.81, 13.34, 13.58], [5.05, 9.43, 6.34], [9.31, 9.36, 6.93], [9.61, 2.41, 7.72], [9.56, 3.14, 11.67], [9.6, 9.83, 13.12], [1.5, 4.52, 10.67], [1.48, 2.92, 3.07], [6.34, 7.74, 4.12], [6.36, 13.08, 0.56], [2.12, 7.23, 4.41], [12.32, 9.98, 5.14], [7.27, 0.81, 5.08], [8.74, 1.44, 1.35], [6.36, 4.42, 7.45], [13.12, 10.76, 7.72], [2.12, 8.1, 13.55], [12.37, 5.41, 10.91], [4.29, 3.03, 6.8], [10.77, 3.16, 3.58], [9.98, 7.99, 9.2], [9.58, 7.78, 11.72], [6.99, 6.81, 8.32], [11.35, 1.36, 9.61], [2.6, 11.64, 12.81], [8.23, 4.78, 10.22], [13.1, 6.89, 7.0], [6.14, 9.63, 13.56], [2.53, 0.79, 4.26], [4.21, 12.07, 9.47], [4.53, 11.98, 2.17], [4.08, 12.98, 5.65], [10.84, 11.92, 13.59], [1.56, 0.91, 10.58], [0.05, 7.16, 0.79], [10.61, 12.73, 6.36], [2.66, 8.64, 9.96], [7.16, 4.22, 2.68], [0.51, 13.02, 13.47], [7.0, 4.85, 0.2], [12.7, 0.15, 5.74], [4.79, 4.54, 3.33], [0.02, 1.72, 8.69]], "S": [[11.82, 2.97, 11.27], [12.22, 8.72, 0.83], [11.53, 12.04, 1.92], [8.12, 6.31, 3.05], [7.88, 7.51, 6.1], [4.53, 2.56, 4.54], [3.24, 0.07, 2.18], [1.27, 10.46, 2.01], [6.51, 1.32, 1.69], [1.32, 9.72, 12.23], [1.07, 1.32, 12.73], [9.66, 1.1, 3.4], [4.92, 6.06, 4.98], [0.03, 7.16, 3.08], [2.0, 12.44, 10.51], [4.43, 10.04, 10.77], [10.84, 6.17, 12.55], [11.37, 7.97, 5.61], [0.39, 13.64, 7.38], [12.4, 12.68, 12.21], [11.01, 11.6, 8.25], [6.28, 3.57, 12.34], [1.01, 8.28, 6.15], [1.65, 5.3, 8.48], [8.84, 0.2, 6.97], [0.14, 12.97, 4.09], [7.34, 2.98, 9.02]], "Te": [[8.22, 10.99, 11.17], [11.99, 2.66, 5.94], [4.31, 8.21, 1.36], [13.71, 4.87, 13.55], [12.8, 2.36, 1.84], [4.36, 7.39, 8.04], [6.99, 7.19, 12.37], [3.18, 6.52, 11.67], [9.58, 3.81, 0.41], [5.41, 0.68, 7.43], [8.83, 0.67, 11.2], [6.93, 10.76, 7.82], [8.06, 3.6, 5.59], [5.18, 13.65, 12.12], [2.98, 11.02, 7.1], [8.15, 9.79, 1.52], [6.18, 11.97, 4.3], [10.4, 5.35, 8.6], [12.63, 8.52, 9.35], [2.83, 4.72, 1.57], [9.81, 11.0, 4.6], [3.6, 2.58, 10.38], [1.01, 4.65, 5.09]]}}, "density": {"method": "The volume that VASP's r²SCAN+rVV10 gave after the learned potential's quench.", "known_error": "It was about 4% under the measured density in 32 chalcogenide glasses and films.", "g_per_cm3": 4.69}, "thermal_conductivity": {"method": "Calculated by the harmonic theory of Allen and Feldman, in r²SCAN+rVV10 without spin, by our plane-wave PAW DFT code. That relaxed the cell's atoms again at its volume, to 0.003 eV/Å, and found its force constants by perturbation theory, at 300 eV and Γ. They were interpolated to 4×4×4 wavevectors. The long-ranged forces of the Born charges are left out in this cell, where the filled and empty levels at that k-point, which may be a defect's, lie within 0.5 eV, and the levels there are smeared by 0.05 eV. A mode's diffusivity sums its couplings to the others by the heat flux, and we gave that sum's delta function a Gaussian's standard deviation of 0.43 meV, which is four spacings of the lower half of the modes. The modes have Bose–Einstein statistics, and the structure is frozen at every temperature. Anharmonicity, the long free paths of sound waves, any electrons' heat and a film's interfaces are left out.", "known_error": "It usually reads low, and it failed its check on changes. For about 35 chalcogenide glasses and films at room temperature, it gave a median of about 0.75 of the measured value, and 0.6 to 1.15 for eight in ten. Most bulk selenides read about 0.7, as did Ge₂Sb₂Te₅, the best-measured film, while one laboratory's films and two Te-rich glasses mostly read high. It followed the changes among bulk Ge–Ga–Se glasses, but among like tellurides it did worse than assuming none. Other temperatures are unchecked, and many such glasses soften or crystallise below 600 K.", "at_300_k_w_per_m_k": 0.21, "along_x_y_and_z_at_300_k_w_per_m_k": [0.2, 0.211, 0.218], "by_temperature_w_per_m_k": {"100 K": 0.187, "150 K": 0.2, "200 K": 0.205, "250 K": 0.208, "300 K": 0.21, "400 K": 0.211, "500 K": 0.212, "600 K": 0.212}}, "run_times": ["r²SCAN+rVV10 relaxation, perturbation theory and Allen–Feldman sums in our DFT code (100 atoms): 907 s on 16 vCPUs (AMD EPYC)."]}